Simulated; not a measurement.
{"formula": "BaZnF4", "space_group": "Cmc2_1", "property": "core-level shift in X-ray photoemission", "of": {"line": "Ba 3d", "reference": "barium, in space group 229"}, "method": {"name": "r²SCAN without spin–orbit coupling, with a core electron taken out of one atom in a supercell of 72 atoms, and the valence electrons relaxed (ΔSCF). Our own script subtracts the reference crystal's result", "program": "VASP 6.6.1, with our DFT code and pydefect 0.10.1 for a charged supercell's images", "known_error": "Our only tests on halides were five lines of Cl, Br and I, whose shifts lay from 0.3 eV below rough measured ones to 1.7 above them, and in oxides with a gap most shifts were about 1 eV too high."}, "notes": ["The hole leaves the supercell charged. The screening part includes a correction of +0.84 eV for its periodic images, with the electrons' permittivity of 2.4 to 2.5 that our DFT code gives in r²SCAN.", "Counted from the valence band's top, as the known error's measurements of such crystals are too, a shift tells as much of that top as of the atom's charge. Counted from the Fermi level, as most spectra are, the line would lie higher by up to that top's real distance from the conduction band. The top is r²SCAN's, whose error differs between kinds of state, so a small shift between two crystals with unlike tops may be the functional's.", "A positive shift is a higher binding energy than the reference's. The initial-state part is from the level's depth in the ground state, and the screening part is positive where the hole is screened less well than in the reference. Satellites, vibrations and surfaces are left out.", "The level's depth is from the crystal's own cell, and the screening part from two runs of the supercell with the same settings, with the hole and without. There the hole's atom is a species of its own, and the others may have softer PAW files.", "The reference was calculated at its measured structure.", "The remaining notes are on the crystal's structure and ground state.", "The gap of a halide in r²SCAN is typically 25 to 35% too narrow, by our tests."], "values": {"binding_energy_from_the_valence_band_top_eV": 777.82, "binding_energy_shift_eV": -2.68, "initial_state_part_eV": -5.49, "screening_part_eV": 2.81, "counted_from": "the valence band's top", "reference_counted_from": "the Fermi level"}, "structure": {"cell": {"a": 4.212, "b": 14.497, "c": 5.823}, "sites": [["Ba", "4a", 0, 0.1463, 0], ["Zn", "4a", 0, 0.4122, 0.0375], ["F", "4a", 0, 0.0777, 0.5483], ["F", "4a", 0, 0.3012, 0.2394], ["F", "4a", 0, 0.3312, 0.767], ["F", "4a", 0, 0.4718, 0.3615]], "relaxed_in": "r²SCAN", "starting_structure": "a measured one from the Crystallography Open Database"}, "ground_state": {"method": "r²SCAN", "program": "our DFT code", "energy_above_hull_meV_per_atom": 2, "magnetic_order": "none"}, "run_times": {"this_property": ["Our DFT code, r²SCAN DFPT permittivity and Born charges with their ground state (12 atoms, 48 k-points, further k-points of its own for the field's response): 11 s on 16 vCPUs (AMD EPYC).", "pydefect, image-charge correction: 2 s on 4 vCPUs (AMD EPYC).", "Its runs, timed or not, include those on its reference."]}}